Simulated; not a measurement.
{"molecule": "Rh(iPr-amd)(CO)", "what": "The cross section and rate for the ionisation of carbonyl(N,N'-diisopropylacetamidinato)rhodium by electrons, with its polarisability, in the gas", "formula": "C9H17N2ORh", "ligands": {"iPr-amd": "N,N'-diisopropylacetamidinato", "CO": "carbonyl"}, "about": "Each species is calculated as one molecule in vacuum, in its lowest form found. Molecules are chosen to fill series, and some have never been made.", "series": ["The ions of Rh(CO)X, in the gas", "The ions of Rh(iPr-amd)(CO)ₙ, in the gas"], "method": {"structure": "The lowest form found of the neutral, a singlet, from starts that the learned potential OrbMol-v2 proposed. It was relaxed in ωB97X-D3(BJ), in PySCF.", "cross_section": "The binary-encounter-Bethe (BEB) model of Kim and Rudd (Phys. Rev. A 50, 3954), a formula with no fitted constant, on the binding and kinetic energies of Hartree–Fock orbitals from PySCF 2.15.1. Those are in def2-TZVP. The level with the largest share (82%) of the orbital that ωB97X-D3(BJ)'s ion lacks is moved to ωB97M-V's vertical ionisation energy, as is any that lies above that, and the others keep Hartree–Fock's energies, which are often too deep. The rates depend strongly on those levels, so they're rougher than the peak. It's the total over all the ions that a collision gives, but leaves out excitation followed by autoionisation. Orbitals of like energies are listed together. Atoms beyond Ne have that basis uncontracted, and SBKJC core potentials, after Huo and Kim (Chem. Phys. Lett. 319, 576). Ionisation from those cores is left out.", "on_G₀W₀'s_levels": "The same sum, on ωB97X-D3(BJ)'s orbitals in that basis, with their binding energies from PySCF's G₀W₀ (density-fitted, by analytic continuation), and with no level moved. Each estimates a band of the photoelectron spectrum, without spin–orbit coupling, though beyond about 20 eV a real band often breaks up into satellites. Levels that DFT puts deeper than 40 eV only keep DFT's energies, and are marked so. A level's make-up is Löwdin's, in the free atoms' orbitals.", "dipole_and_polarisability": "ωB97M-V without its VV10 term, in PySCF, with all electrons in x2c-TZVPPall and diffuse functions. The polarisability is the electronic part alone, from the dipole in small static fields."}, "checks_against_measurements": ["On 1 measured peak cross section of a transition metal's compound, BEB on Hartree–Fock's levels is off by 0.30 Å² (2.0%), but that is too few to judge. BEB on G₀W₀'s levels is off by 9.7%.", "The rates, and the cross sections away from the peak, aren't checked.", "On 23 measured first photoelectron bands of transition metals' compounds (mostly closed shells), G₀W₀ is off by a mean of 0.25 eV (2.6%) and at most 0.7 eV, which passes the limit of 5% that was set beforehand. Their deeper levels aren't checked.", "On 16 measured polarisabilities (of hydrides, halides, three metallocenes and OsO4), ωB97M-V is off by a mean of 0.31 Å³ (3.6%), which passes the limit of 6% that was set beforehand, as do its trends. It had no case like this one, so this counts as unchecked."], "doubts": ["Some of these results are doubtful; see the notes after them."], "vertical_ionisation_energy_eV": {"ωB97M-V": 7.01, "PBE0-D3(BJ)": 6.9, "r²SCAN-D4": 6.8, "B2GP-PLYP-D3(BJ)": 7.36}, "Hartree–Fock_orbitals_[binding_eV,kinetic_eV,electrons]": [[8.2, 54.7, 2, "moved to the ionisation energy"], [8.8, 62.4, 2], [9.6, 67.9, 2], [10.6, 65.3, 2], [11.1, 64.1, 2], [11.4, 55.2, 2], [12.0, 42.1, 2], [12.5, 39.2, 2], [13.1, 38.9, 2], [13.3, 33.2, 4], [13.8, 34.1, 4], [14.5, 28.8, 6], [15.3, 28.9, 4], [15.8, 29.0, 2], [16.3, 28.4, 4], [16.8, 31.4, 2], [17.0, 49.9, 4], [17.4, 48.9, 2], [17.9, 36.5, 2], [18.4, 31.4, 2], [19.4, 37.4, 2], [20.9, 38.6, 2], [21.5, 67.5, 2], [22.7, 39.6, 2], [25.2, 34.9, 4], [26.9, 37.3, 2], [27.1, 42.4, 2], [28.8, 37.6, 2], [31.6, 46.5, 2], [34.4, 48.8, 2], [40.4, 77.1, 2], [63.3, 64.8, 6], [100.7, 43.2, 2], [306.2, 436.0, 18], [422.4, 601.8, 4], [561.5, 794.4, 2]], "BEB_cross_section_Å²": {"8 eV": 0.206, "10 eV": 0.796, "12 eV": 1.77, "15 eV": 4.33, "20 eV": 10.8, "30 eV": 21.0, "50 eV": 30.0, "70 eV": 32.3, "100 eV": 32.0, "200 eV": 26.0, "500 eV": 15.5, "1000 eV": 9.49}, "its_peak": {"eV": 80, "Å²": 32.5}, "BEB_rate_coefficient_for_Maxwellian_electrons_m³_per_s": {"kT = 2 eV": {"value": 1.1e-15, "with_the_methods'_highest_and_lowest_ionisation_energies": [1e-15, 1.2e-15]}, "kT = 3 eV": {"value": 7.1e-15, "with_the_methods'_highest_and_lowest_ionisation_energies": [6.7e-15, 7.5e-15]}, "kT = 5 eV": {"value": 4.2e-14, "with_the_methods'_highest_and_lowest_ionisation_energies": [4e-14, 4.3e-14]}, "kT = 10 eV": {"value": 2.1e-13, "with_the_methods'_highest_and_lowest_ionisation_energies": [2.1e-13, 2.2e-13]}}, "on_G₀W₀'s_levels": {"G₀W₀_levels_[binding_eV,kinetic_eV,electrons,make-up]": [[7.1, 62.6, 2, "47% N 2p, 41% Rh 4d"], [7.1, 62.9, 2, "75% Rh 4d"], [7.9, 68.2, 2, "74% Rh 4d"], [8.8, 60.1, 2, "58% Rh 4d, 28% N 2p"], [8.9, 70.0, 2, "82% Rh 4d"], [10.2, 48.7, 2, "46% N 2p, 24% C 2p"], [11.2, 41.1, 2, "32% C 2p, 28% H 1s"], [11.6, 37.7, 2, "63% C 2p"], [12.3, 36.5, 4, "58% C 2p, 25% H 1s"], [12.5, 35.2, 2, "54% C 2p, 28% H 1s"], [12.8, 33.1, 2, "47% C 2p, 30% H 1s"], [12.9, 37.2, 2, "42% C 2p, 28% H 1s"], [13.7, 29.7, 6, "57% C 2p, 35% H 1s"], [14.3, 29.7, 4, "64% C 2p, 29% H 1s"], [14.7, 32.0, 2, "58% C 2p, 25% H 1s"], [15.0, 33.9, 2, "59% C 2p, 20% H 1s"], [15.0, 47.6, 4, "50% O 2p, 38% C 2p"], [15.2, 41.7, 4, "44% C 2p"], [15.4, 30.4, 2, "55% C 2p"], [16.2, 35.4, 2, "56% C 2p"], [16.8, 31.9, 2, "54% C 2p, 24% N 2p"], [17.5, 39.6, 2, "41% C 2p"], [18.2, 62.9, 2, "38% O 2p, 24% C 2s"], [18.8, 40.0, 2, "30% C 2p, 28% H 1s"], [20.2, 40.8, 2, "29% C 2s, 23% N 2p"], [22.3, 35.8, 4, "48% C 2s, 33% H 1s"], [23.6, 40.8, 4, "41% C 2s, 23% H 1s"], [25.0, 38.8, 2, "59% C 2s"], [26.9, 47.3, 2, "35% N 2s, 29% C 2s"], [29.1, 49.7, 2, "40% N 2s, 34% C 2s"], [33.7, 78.2, 2, "58% O 2s"], [54.7, 65.4, 2, "100% Rh 4p", "DFT's"], [56.0, 65.0, 4, "98% Rh 4p", "DFT's"], [88.9, 43.8, 2, "97% Rh 4s", "DFT's"], [280.2, 435.5, 18, "99% C 1s", "DFT's"], [391.9, 601.3, 4, "100% N 1s", "DFT's"], [524.4, 793.7, 2, "100% O 1s", "DFT's"]], "BEB_cross_section_Å²": {"8 eV": 0.34, "10 eV": 1.61, "12 eV": 3.24, "15 eV": 6.97, "20 eV": 15.1, "30 eV": 26.7, "50 eV": 36.2, "70 eV": 38.3, "100 eV": 37.4, "200 eV": 30.0, "500 eV": 17.7, "1000 eV": 10.8}, "its_peak": {"eV": 75, "Å²": 38.4}, "BEB_rate_coefficient_for_Maxwellian_electrons_m³_per_s": {"kT = 2 eV": 2e-15, "kT = 3 eV": 1.1e-14, "kT = 5 eV": 6e-14, "kT = 10 eV": 2.8e-13}, "agreement": "Its first level, at 7.07 eV, is 1% above ωB97M-V's vertical ionisation energy without its spin–orbit shift. Its peak is 18% above that on Hartree–Fock's levels, and its rate at kT = 3 eV is 60% above theirs."}, "in_ωB97M-V": {"dipole_moment_D": 3.52, "mean_polarisability_Å³": 24.5}, "atoms_in_ωB97X-D3(BJ)_Å": "Rh 0.000 0.000 0.000; C -1.355 2.356 -2.331; C -0.200 2.813 -1.435; C -0.683 3.690 -0.283; N 0.555 1.684 -0.917; C 1.551 1.083 -1.571; C 2.226 1.667 -2.783; N 1.827 -0.082 -1.008; C 2.661 -1.108 -1.607; C 3.107 -2.073 -0.510; C 1.915 -1.840 -2.727; H -0.990 1.741 -3.167; H -2.067 1.747 -1.753; H -1.896 3.222 -2.745; H 0.492 3.418 -2.047; H 0.165 4.013 0.338; H -1.385 3.138 0.361; H -1.203 4.583 -0.665; H 1.542 1.650 -3.646; H 3.130 1.105 -3.046; H 2.506 2.714 -2.597; H 3.568 -0.641 -2.034; H 3.768 -2.856 -0.912; H 2.228 -2.565 -0.059; H 3.638 -1.533 0.287; H 2.529 -2.647 -3.158; H 1.636 -1.148 -3.537; H 0.986 -2.283 -2.331; C -1.623 0.488 0.723; O -2.644 0.812 1.139", "notes_on_the_results": {"doubts": ["In the reference determinant of B2GP-PLYP-D3(BJ), Rh(iPr-amd)(CO)⁺ at the neutral's structure is a mixture of spins (⟨S²⟩ is 1.05, against 0.75 for a pure doublet), which makes B2GP-PLYP-D3(BJ) less sure."]}, "run_times": ["ωB97X-D3(BJ) relaxations of a neutral species, with its vibrations, and its single points in four functionals and with spin–orbit coupling, and its ions at that structure, its Hartree–Fock orbitals and its dipole in small fields, in PySCF (30 atoms): 4,470 s on 16 vCPUs (AMD EPYC).", "ωB97X-D3(BJ) single points of a neutral and its cation, with the neutral's Hartree–Fock orbitals and G0W0 levels, in PySCF (30 atoms): 393 s on 16 vCPUs (AMD EPYC)."]}